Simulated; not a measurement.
{"formula": "CaAl2Si2O8", "space_group": "P-3c1", "property": "lattice thermal conductivity", "of": {"temperature_K": 300}, "method": {"name": "the phonons' Boltzmann equation with three-phonon, four-phonon and isotope scattering, and wave-like tunnelling between branches, on forces from r²SCAN", "program": "The DFT code, phono3py 4.13 and FourPhonon 1.3, with our own scripts for the force constants", "known_error": "In our test of r²SCAN near 300 K on 44 crystals that are bonded in three dimensions, it lay typically 13% above single crystals' measured values and 50% above polycrystals', and one in ten was off by a factor of 2."}, "notes": ["The crystal is taken as perfectly ordered, and any mixing of its elements on one kind of site, as in a solid solution, would usually lower the conductivity, and greatly if their masses differ widely.", "The conductivity is a mean over directions, for the perfect lattice as it is at 0 K, whether or not that survives to this temperature.", "The force constants were fitted to the forces in 54 randomly displaced supercells, with Born charges found by perturbation theory with r²SCAN.", "The strongest bonds set the cubic forces' share, which says little of a loosely held atom.", "The carriers' medians are weighted by the heat that each mode carries, and that of the free path needn't be the product of the other two. These medians follow whichever modes still carry the heat, so more scattering can raise them.", "Branches are counted from the lowest at each wavevector.", "The phonons' mesh has 243 wavevectors, and a listed mode's share of the heat is that of all its equivalent wavevectors together. The modes nearest Γ also stand for the longer waves that the mesh misses, so their shares, and those of the lowest frequencies, depend on the mesh.", "Tunnelling between branches is in the conductivity, and is left out of the shares of the heat and of the medians.", "An element's sites are numbered in the order in which the structure lists them.", "Wavevectors q are in the reciprocal axes of the conventional cell.", "The remaining notes are on the crystal's structure and ground state.", "The gap in r²SCAN is typically 20 to 30% too narrow, by our tests."], "values": {"conductivity_W_per_m_K": 9.4, "conductivity_by_axis_W_per_m_K": {"a": 11, "b": 11, "c": 6.4}, "isotopically_pure_conductivity_W_per_m_K": 9.5, "conductivity_in_100_nm_grains_W_per_m_K": 6.8, "conductivity_by_axis_within_one_100_nm_grain_W_per_m_K": {"a": 8.0, "b": 8.0, "c": 4.3}, "frequency_below_which_heat_is_carried_in_100_nm_grains_cm-1": {"50%": 118, "90%": 305}, "percent_of_heat_by_the_lowest_three_branches_in_100_nm_grains": 38, "lattice_thermal_diffusivity_mm2_per_s": 4.6, "isochoric_heat_capacity_MJ_per_m3_K": 2.07, "heat_carriers": {"median_free_path_nm": 26, "median_speed_km_per_s": 3.5, "median_lifetime_ps": 8.0, "percent_of_heat_capacity_that_carries_half_the_heat": 2.4}, "frequency_below_which_heat_is_carried_cm-1": {"50%": 101, "90%": 261}, "percent_of_heat_by_frequency_cm-1": {"0 to 50": 13, "50 to 100": 37, "100 to 150": 25, "150 to 200": 9, "200 to 250": 4, "250 to 300": 4, "300 to 350": 2, "350 to 400": 2, "over 400": 4}, "percent_of_heat_by_branch": {"1": 15, "2": 23, "3": 10, "4": 7, "5": 10, "6": 4, "7 to 78": 31}, "modes_that_carry_the_most_heat": [{"branch": 2, "at": "q = (1/9, 0, 0)", "equivalent_wavevectors": 6, "frequency_cm-1": 37, "speed_km_per_s": 4.3, "lifetime_ps": 50, "percent_of_heat": 5.7}, {"branch": 3, "at": "q = (1/9, 0, 0)", "equivalent_wavevectors": 6, "frequency_cm-1": 69, "speed_km_per_s": 7.8, "lifetime_ps": 13, "percent_of_heat": 4.9}, {"branch": 2, "at": "q = (1/9, 0, 1/3)", "equivalent_wavevectors": 6, "frequency_cm-1": 51, "speed_km_per_s": 4.3, "lifetime_ps": 35, "percent_of_heat": 3.5}, {"branch": 2, "at": "q = (0, 1/9, 1/3)", "equivalent_wavevectors": 6, "frequency_cm-1": 52, "speed_km_per_s": 4.3, "lifetime_ps": 33, "percent_of_heat": 3.3}, {"branch": 1, "at": "q = (1/9, 0, 0)", "equivalent_wavevectors": 6, "frequency_cm-1": 31, "speed_km_per_s": 3.8, "lifetime_ps": 24, "percent_of_heat": 2.1}, {"branch": 5, "at": "q = (1/9, 0, 1/3)", "equivalent_wavevectors": 6, "frequency_cm-1": 83, "speed_km_per_s": 6.7, "lifetime_ps": 7.5, "percent_of_heat": 1.8}, {"branch": 1, "at": "q = (1/9, 0, 1/3)", "equivalent_wavevectors": 6, "frequency_cm-1": 44, "speed_km_per_s": 3.9, "lifetime_ps": 22, "percent_of_heat": 1.8}, {"branch": 5, "at": "q = (0, 1/9, 1/3)", "equivalent_wavevectors": 6, "frequency_cm-1": 81, "speed_km_per_s": 6.6, "lifetime_ps": 7.5, "percent_of_heat": 1.8}], "heat_capacity_weighted_anharmonic_linewidth_percent_of_frequency": 1.0, "cubic_forces_at_classical_thermal_displacements_percent_of_harmonic": 13, "four_phonon_percent_of_heat_carrying_phonons_scattering": 6, "tunnelling_percent_of_conductivity": 4}, "measured": ["Measured on CaAl2Si2O8 (anorthite, P-1): thermal conductivity 1.68 W/(m K) (295 K).", "Measured on CaAl2Si2O8 (anorthite, P-1): thermal conductivity 1.67 W/(m K) (bulk average, natural An96, from water-saturated powder, needle probe).", "Measured on CaAl2Si2O8 (anorthite, P-1): thermal conductivity 1.69 W/(m K) (293 K).", "Measured on CaAl2Si2O8 (anorthite, P-1): thermal conductivity 1.68 W/(m K) (average over directions)."], "structure": {"cell": {"a": 5.111, "c": 14.725}, "sites": [["Ca", "2b", 0, 0, 0], ["Al", "4d", "1/3", "2/3", 0.1409], ["Si", "4d", "1/3", "2/3", 0.3641], ["O", "4d", "1/3", "2/3", 0.2565], ["O", "12g", 0.0135, 0.3908, 0.4034]], "relaxed_in": "r²SCAN", "starting_structure": "a calculated one from the Materials Project"}, "ground_state": {"method": "r²SCAN", "program": "dft", "energy_above_hull_meV_per_atom": 1, "magnetic_order": "none"}, "notes_on_the_results": {"notes": ["The conductivity would be 7% higher without four-phonon scattering, and 1% higher in the relaxation-time approximation.", "Our own correction for the longest sound waves, which phono3py's mesh samples poorly, gives 12% of the conductivity.", "The grains' walls are taken to scatter every phonon. The conductivity in grains includes 0.41 W/(m K) of tunnelling, which was calculated again with the walls' scattering added to the modes' widths. The values by axis within one grain include tunnelling.", "Tunnelling isn't calculated again for the mean values without four-phonon scattering and with one isotope of each element, but is held at 0.41 W/(m K).", "By the fitted force constants, the lowest optical mode at Γ is 79 cm⁻¹, moving the atoms mostly perpendicular to c, with 42% of its kinetic energy on O (42% on O2), 20% on Al, 20% on Ca and 18% on Si; and the lowest mode of the waves that double the cell, at A, is 41 cm⁻¹, moving the atoms mostly perpendicular to c, with 47% of its kinetic energy on O (36% on O2 and 11% on O1), 20% on Si, 20% on Al and 13% on Ca. A mode can be low because its atoms are heavy, so these shares needn't show which atom is held most loosely.", "A separate calculation of its harmonic spectrum, by frozen waves, found no imaginary mode at its own wavevectors."]}, "run_times": {"this_property": ["Drawing of randomly displaced supercells: 2 s on 4 vCPUs (Intel Xeon).", "r²SCAN single point, 55 runs: from 11 s (78 atoms, 4 k-points) to 2.8 min (130 atoms, 3 k-points) on 4 vCPUs, summing to 35 min.", "r²SCAN single point, 3 runs (130 atoms, 3 k-points): 10 to 12 s each on 16 vCPUs, summing to 33 s.", "r²SCAN DFPT permittivity and Born charges with their ground state (26 atoms, 36 k-points, further k-points of its own for the field's response): 42 s on 4 vCPUs (Intel Xeon 6975P-C).", "phono3py and FourPhonon, phonon Boltzmann transport with three-phonon scattering and randomly sampled four-phonon processes, after a fit of force constants to given forces (26 atoms, 243 three-phonon q-points): 5.1 min on 16 vCPUs (AMD EPYC).", "Together these used 3.9 vCPU-hours."]}}